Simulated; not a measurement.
{"formula": "YSc2IrO8", "space_group": "Cmmm", "property": "plasma frequency and Fermi velocity", "method": {"name": "r²SCAN", "program": "The DFT code and BoltzTraP2 26.3.1", "known_error": "In our tests on 28 metals, its plasma frequencies missed the measured ones by 13% in the median and were mostly too high, most of all in the magnets Fe and FeSn, at 1.7 and 2.6 times the measured."}, "notes": ["The sums over the Fermi surface are at 300 K, without spin–orbit coupling. The plasma frequency is Drude's, unscreened. All electrons are taken to have one mean free path λ, which isn't calculated. Correlations that make electrons heavier are left out.", "These are the figures of the magnetic order that is given, and can change much with that order.", "The remaining notes are on the crystal's structure and ground state.", "Without a U, r²SCAN can turn an insulating oxide or halide with moments into a metal.", "The magnetic orders were compared without spin–orbit coupling, which is strong on Ir, and can change which is lowest.", "r²SCAN can give a metal moments that are too large, or that the real one lacks, and can choose the wrong order."], "caution": "Some of these results are doubtful; see the notes after them.", "structure": {"cell": {"a": 6.802, "b": 6.812, "c": 6.48}, "sites": [["Y", "2a", 0, 0, 0], ["Sc", "4l", 0, 0.5, 0.2427], ["Ir", "2d", 0, 0, 0.5], ["O", "4i", 0, 0.3161, 0], ["O", "4j", 0, 0.2788, 0.5], ["O", "8o", 0.1939, 0, 0.2895]], "relaxed_in": "r²SCAN", "starting_structure": "a calculated one from the Alexandria database"}, "values": {"plasma_frequency_eV": 0.96, "rms_fermi_velocity_1e5_m_per_s": 1.58, "resistivity_times_mean_free_path_1e-16_ohm_m2": 89.3, "lowest_plasma_frequency_eV": 0.24, "highest_plasma_frequency_eV": 1.19, "resistivity_times_mean_free_path_along_best_axis_1e-16_ohm_m2": 59.0, "resistivity_times_mean_free_path_along_worst_axis_1e-16_ohm_m2": null}, "ground_state": {"method": "r²SCAN", "program": "dft", "energy_above_hull_meV_per_atom": 111, "magnetic_order": "antiferromagnetic"}, "notes_on_the_results": {"notes": ["The plasma frequency is 1.19 eV along a, 1.14 along b and 0.24 along c, with a root mean square of 0.96. On their own k-mesh, these sums have 0.18 states per eV and atom at the Fermi level.", "The resistivity times λ is 59.0 × 10⁻¹⁶ Ω m² along a, 63.0 along b and 1300 along c, with a harmonic mean of 89.3. A product of over 999 isn't given as a value, since it is only rough, and the k-mesh's noise can make it far too low.", "A check of the slopes at some points suggests that the interpolation makes the plasma frequency about 3% too low.", "In this method it has few carriers, whose number rests on a slight overlap of the bands, so these figures are only rough."]}, "run_times": {"this_property": ["r²SCAN single point with band energies, 61 runs (24 atoms, 288 k-points, spin-polarised): from 32 s (bands at 62 k-points) to 98 s (bands at 497 k-points) on 16 vCPUs (AMD EPYC), summing to 78 min.", "BoltzTraP2, band interpolation and Boltzmann transport, 5 runs (24 atoms, 10 bands): from 3 s (62 irreducible k-points) to 27 s (2,105 irreducible k-points) on 4 vCPUs (AMD EPYC), summing to 42 s.", "BoltzTraP2, band interpolation and Boltzmann transport, 2 runs (24 atoms, 10 bands): 1.8 min (6,000 irreducible k-points) and 16 min (16,410 irreducible k-points) on 32 vCPUs (Intel Xeon).", "Together these used 30 vCPU-hours."]}}